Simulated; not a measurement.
{"material": "amorphous Dy₀.₈Zr₀.₂O₁.₆ on 4H-SiC", "family": "amorphous insulators on GaN and silicon carbide", "design": {"channel": "4H-SiC", "host": "Dy", "guest": "Zr", "share": 0.2, "nitrogen": 0}, "what": "one periodic stack of partly crystallised Dy₀.₈Zr₀.₂O₁.₆ and 4H-SiC(0001), with two interfaces", "formula": "Dy28Zr7C120H24O68Si120", "method": "Quenched from the melt with the learned potential PET-MAD, and partly relaxed in r²SCAN (our DFT code) with the channel's inner planes held. The barriers use this stack's line-up, HSE06 edges for the channel, and dielectric-dependent PBE0 edges for the vibrating glass. The channel is two mirrored halves, whose backs are capped with hydrogen and face each other across a gap.", "check_against_measurements": {"summary": "Barriers for holes were compared with 18 photoemission values from three groups, mostly of simple oxides on GaN. A change of insulator within one group's values was 0.63 eV off, against 1.03 eV for predicting no change, but among the metal oxides alone it was hardly better than predicting no change. Barriers for electrons failed the same check (1.6 eV off, no better than no change), and oxynitrides, the interface's own dipole and the other properties are unchecked.", "properties": {"barrier for holes": {"bar": "missed, with an error in a change of 0.63 eV, where 0.5 was allowed and predicting no change gives 1.03", "least_change_taken_as_resolved": "0.65 eV"}}, "failed": {"barrier for electrons": "an error in a change of 1.63 eV, against a bar of 0.50 and 1.60 for predicting no change"}}, "known_limit": "Against 12 measured cases on GaN and SiC, ten of this method's conduction edges were within about 0.8 eV, as often high as low. MgO's was about 3 eV too low, and that of an oxide of Al and Ti 1.5 eV too high. So a change in the barrier for electrons between insulators was no better than predicting none. Where our DFT code holds a lanthanide's 4f shell in the core, it uses pslibrary's PAW files with an added f projector. That projector was set by agreement with VASP, so a repeat in VASP isn't wholly independent.", "caveats": ["The learned potential treated Dy as Y. DFT has Dy with its 4f shell in the core, so the edges leave out any 4f levels.", "By our own rule, a cell is partly crystallised if its cations' strongest Bragg peak is over half a perfect crystal's. Glassy ones have 0.15 to 0.4 of it, and some lie between.", "The hybrid's gaps of these glasses can miss those of real films by about 2 eV either way. Silica's is 9.9 eV against a measured 8.9 (Afanas'ev and Stesmans, 2000), and MgO's barriers on GaN are 2.3 eV for holes and 0.1 for electrons, against a measured 1.2 and 2.8 (Supardan and colleagues, 2019)."], "caution": "Some of these results are doubtful; see the notes after them.", "quench_ps": 13.8, "partly_crystallised": true, "strongest_bragg_peak_of_the_cations": 0.637, "barriers_ev": {"electrons": 0.342, "holes": 2.386}, "r2scan_gap_at_one_k_point_ev": 1.053, "largest_force_left_ev_angstrom": 0.034, "structure_from_learned_potential": {"lattice_angstrom": [[9.228, 5.328, 0.0], [-9.228, 5.328, 0.0], [0.0, 0.0, 44.936]], "sites_fractional": [["Si", 0.0022, 0.5014, 0.6112], ["Si", 0.1653, 0.8362, 0.6108], ["Si", 0.9931, 0.9939, 0.6094], ["Si", 0.1704, 0.34, 0.6111], ["Si", 0.3342, 0.6734, 0.6113], ["Si", 0.3387, 0.167, 0.6095], ["Si", 0.5041, 0.5004, 0.6105], ["Si", 0.6623, 0.8313, 0.6098], ["Si", 0.505, 0.0023, 0.6109], ["Si", 0.674, 0.3336, 0.6099], ["Si", 0.8338, 0.6666, 0.6124], ["Si", 0.8406, 0.1671, 0.6097], ["C", 0.1676, 0.6696, 0.5967], ["C", 0.336, 0.0004, 0.5963], ["C", 0.1669, 0.1669, 0.598], ["C", 0.3375, 0.505, 0.5973], ["C", 0.499, 0.8349, 0.5959], ["C", 0.5044, 0.334, 0.5962], ["C", 0.6682, 0.6663, 0.5966], ["C", 0.8313, 0.9973, 0.5952], ["C", 0.6712, 0.1671, 0.5962], ["C", 0.8356, 0.5021, 0.5966], ["C", 0.9984, 0.8316, 0.5962], ["C", 0.0046, 0.3363, 0.596], ["Si", 0.1668, 0.6672, 0.5545], ["Si", 0.3338, 0.9998, 0.5541], ["Si", 0.1664, 0.1667, 0.5545], ["Si", 0.334, 0.5013, 0.5545], ["Si", 0.4994, 0.8335, 0.554], ["Si", 0.5011, 0.3336, 0.554], ["Si", 0.6672, 0.6664, 0.5543], ["Si", 0.8327, 0.9993, 0.5537], ["Si", 0.6673, 0.1666, 0.5541], ["Si", 0.8337, 0.5007, 0.5544], ["Si", 0.9992, 0.8324, 0.5541], ["Si", 0.001, 0.3341, 0.5541], ["C", 0.1667, 0.5, 0.5399], ["C", 0.3333, 0.8333, 0.5399], ["C", 0.1667, 1.0, 0.5399], ["C", 0.3333, 0.3333, 0.5399], ["C", 0.5, 0.6667, 0.5399], ["C", 0.5, 0.1667, 0.5399], ["C", 0.6667, 0.5, 0.5399], ["C", 0.8333, 0.8333, 0.5399], ["C", 0.6667, 1.0, 0.5399], ["C", 0.8333, 0.3333, 0.5399], ["C", 0.0, 0.6667, 0.5399], ["C", 0.0, 0.1667, 0.5399], ["Si", 0.1667, 0.5, 0.4978], ["Si", 0.3333, 0.8333, 0.4978], ["Si", 0.1667, 1.0, 0.4978], ["Si", 0.3333, 0.3333, 0.4978], ["Si", 0.5, 0.6667, 0.4978], ["Si", 0.5, 0.1667, 0.4978], ["Si", 0.6667, 0.5, 0.4978], ["Si", 0.8333, 0.8333, 0.4978], ["Si", 0.6667, 1.0, 0.4978], ["Si", 0.8333, 0.3333, 0.4978], ["Si", 0.0, 0.6667, 0.4978], ["Si", 0.0, 0.1667, 0.4978], ["C", 0.1667, 0.6667, 0.4838], ["C", 0.3333, 0.0, 0.4838], ["C", 0.1667, 0.1667, 0.4838], ["C", 0.3333, 0.5, 0.4838], ["C", 0.5, 0.8333, 0.4838], ["C", 0.5, 0.3333, 0.4838], ["C", 0.6667, 0.6667, 0.4838], ["C", 0.8333, 0.0, 0.4838], ["C", 0.6667, 0.1667, 0.4838], ["C", 0.8333, 0.5, 0.4838], ["C", 0.0, 0.8333, 0.4838], ["C", 0.0, 0.3333, 0.4838], ["Si", 0.1667, 0.6667, 0.4417], ["Si", 0.3333, 0.0, 0.4417], ["Si", 0.1667, 0.1667, 0.4417], ["Si", 0.3333, 0.5, 0.4417], ["Si", 0.5, 0.8333, 0.4417], ["Si", 0.5, 0.3333, 0.4417], ["Si", 0.6667, 0.6667, 0.4417], ["Si", 0.8333, 0.0, 0.4417], ["Si", 0.6667, 0.1667, 0.4417], ["Si", 0.8333, 0.5, 0.4417], ["Si", 0.0, 0.8333, 0.4417], ["Si", 0.0, 0.3333, 0.4417], ["C", 1.0, 0.5, 0.4279], ["C", 0.1667, 0.8333, 0.4279], ["C", 0.0, 0.0, 0.4279], ["C", 0.1667, 0.3333, 0.4279], ["C", 0.3333, 0.6667, 0.4279], ["C", 0.3333, 0.1667, 0.4279], ["C", 0.5, 0.5, 0.4279], ["C", 0.6667, 0.8333, 0.4279], ["C", 0.5, 1.0, 0.4279], ["C", 0.6667, 0.3333, 0.4279], ["C", 0.8333, 0.6667, 0.4279], ["C", 0.8333, 0.1667, 0.4279], ["Si", 1.0, 0.5, 0.3857], ["Si", 0.1667, 0.8333, 0.3857], ["Si", 0.0, 0.0, 0.3857], ["Si", 0.1667, 0.3333, 0.3857], ["Si", 0.3333, 0.6667, 0.3857], ["Si", 0.3333, 0.1667, 0.3857], ["Si", 0.5, 0.5, 0.3857], ["Si", 0.6667, 0.8333, 0.3857], ["Si", 0.5, 1.0, 0.3857], ["Si", 0.6667, 0.3333, 0.3857], ["Si", 0.8333, 0.6667, 0.3857], ["Si", 0.8333, 0.1667, 0.3857], ["C", 0.1667, 0.6667, 0.3717], ["C", 0.3333, 0.0, 0.3717], ["C", 0.1667, 0.1667, 0.3717], ["C", 0.3333, 0.5, 0.3717], ["C", 0.5, 0.8333, 0.3717], ["C", 0.5, 0.3333, 0.3717], ["C", 0.6667, 0.6667, 0.3717], ["C", 0.8333, 0.0, 0.3717], ["C", 0.6667, 0.1667, 0.3717], ["C", 0.8333, 0.5, 0.3717], ["C", 0.0, 0.8333, 0.3717], ["C", 0.0, 0.3333, 0.3717], ["H", 0.1667, 0.6667, 0.3479], ["H", 0.3333, 0.0, 0.3479], ["H", 0.1667, 0.1667, 0.3479], ["H", 0.3333, 0.5, 0.3479], ["H", 0.5, 0.8333, 0.3479], ["H", 0.5, 0.3333, 0.3479], ["H", 0.6667, 0.6667, 0.3479], ["H", 0.8333, 0.0, 0.3479], ["H", 0.6667, 0.1667, 0.3479], ["H", 0.8333, 0.5, 0.3479], ["H", 0.0, 0.8333, 0.3479], ["H", 0.0, 0.3333, 0.3479], ["Si", 0.9982, 0.5015, 0.9998], ["Si", 0.1641, 0.8315, 0.0004], ["Si", 0.0, 0.0017, 0.0084], ["Si", 0.1698, 0.3443, 0.9993], ["Si", 0.3326, 0.6745, 0.0008], ["Si", 0.3337, 0.1653, 0.9985], ["Si", 0.4993, 0.4996, 0.9994], ["Si", 0.6615, 0.8292, 0.9996], ["Si", 0.5057, 0.0029, 0.0001], ["Si", 0.6657, 0.3329, 0.9975], ["Si", 0.8306, 0.6701, 1.0], ["Si", 0.8393, 0.1688, 0.9992], ["C", 0.1633, 0.6669, 0.0148], ["C", 0.3332, 0.9991, 0.0132], ["C", 0.1677, 0.1712, 0.0129], ["C", 0.3359, 0.5058, 0.0139], ["C", 0.5015, 0.8363, 0.0149], ["C", 0.499, 0.332, 0.0132], ["C", 0.6649, 0.6659, 0.0141], ["C", 0.8312, 0.9984, 0.014], ["C", 0.672, 0.1704, 0.0133], ["C", 0.8308, 0.5019, 0.013], ["C", 0.9996, 0.8343, 0.0147], ["C", 0.001, 0.3362, 0.0139], ["Si", 0.1662, 0.6665, 0.0563], ["Si", 0.334, 0.9999, 0.0556], ["Si", 0.1679, 0.1685, 0.0564], ["Si", 0.3339, 0.5014, 0.0558], ["Si", 0.5001, 0.8336, 0.0562], ["Si", 0.5004, 0.3331, 0.0553], ["Si", 0.6656, 0.6657, 0.0559], ["Si", 0.8319, 0.9996, 0.0568], ["Si", 0.6678, 0.1681, 0.0555], ["Si", 0.832, 0.4996, 0.0554], ["Si", 0.9998, 0.8326, 0.0571], ["Si", 0.0001, 0.3344, 0.0558], ["C", 0.1667, 0.5, 0.0699], ["C", 0.3333, 0.8333, 0.0699], ["C", 0.1667, 1.0, 0.0699], ["C", 0.3333, 0.3333, 0.0699], ["C", 0.5, 0.6667, 0.0699], ["C", 0.5, 0.1667, 0.0699], ["C", 0.6667, 0.5, 0.0699], ["C", 0.8333, 0.8333, 0.0699], ["C", 0.6667, 1.0, 0.0699], ["C", 0.8333, 0.3333, 0.0699], ["C", 0.0, 0.6667, 0.0699], ["C", 0.0, 0.1667, 0.0699], ["Si", 0.1667, 0.5, 0.1121], ["Si", 0.3333, 0.8333, 0.1121], ["Si", 0.1667, 1.0, 0.1121], ["Si", 0.3333, 0.3333, 0.1121], ["Si", 0.5, 0.6667, 0.1121], ["Si", 0.5, 0.1667, 0.1121], ["Si", 0.6667, 0.5, 0.1121], ["Si", 0.8333, 0.8333, 0.1121], ["Si", 0.6667, 1.0, 0.1121], ["Si", 0.8333, 0.3333, 0.1121], ["Si", 0.0, 0.6667, 0.1121], ["Si", 0.0, 0.1667, 0.1121], ["C", 0.1667, 0.6667, 0.1261], ["C", 0.3333, 0.0, 0.1261], ["C", 0.1667, 0.1667, 0.1261], ["C", 0.3333, 0.5, 0.1261], ["C", 0.5, 0.8333, 0.1261], ["C", 0.5, 0.3333, 0.1261], ["C", 0.6667, 0.6667, 0.1261], ["C", 0.8333, 0.0, 0.1261], ["C", 0.6667, 0.1667, 0.1261], ["C", 0.8333, 0.5, 0.1261], ["C", 0.0, 0.8333, 0.1261], ["C", 0.0, 0.3333, 0.1261], ["Si", 0.1667, 0.6667, 0.1681], ["Si", 0.3333, 0.0, 0.1681], ["Si", 0.1667, 0.1667, 0.1681], ["Si", 0.3333, 0.5, 0.1681], ["Si", 0.5, 0.8333, 0.1681], ["Si", 0.5, 0.3333, 0.1681], ["Si", 0.6667, 0.6667, 0.1681], ["Si", 0.8333, 0.0, 0.1681], ["Si", 0.6667, 0.1667, 0.1681], ["Si", 0.8333, 0.5, 0.1681], ["Si", 0.0, 0.8333, 0.1681], ["Si", 0.0, 0.3333, 0.1681], ["C", 1.0, 0.5, 0.182], ["C", 0.1667, 0.8333, 0.182], ["C", 0.0, 0.0, 0.182], ["C", 0.1667, 0.3333, 0.182], ["C", 0.3333, 0.6667, 0.182], ["C", 0.3333, 0.1667, 0.182], ["C", 0.5, 0.5, 0.182], ["C", 0.6667, 0.8333, 0.182], ["C", 0.5, 1.0, 0.182], ["C", 0.6667, 0.3333, 0.182], ["C", 0.8333, 0.6667, 0.182], ["C", 0.8333, 0.1667, 0.182], ["Si", 1.0, 0.5, 0.2241], ["Si", 0.1667, 0.8333, 0.2241], ["Si", 0.0, 0.0, 0.2241], ["Si", 0.1667, 0.3333, 0.2241], ["Si", 0.3333, 0.6667, 0.2241], ["Si", 0.3333, 0.1667, 0.2241], ["Si", 0.5, 0.5, 0.2241], ["Si", 0.6667, 0.8333, 0.2241], ["Si", 0.5, 1.0, 0.2241], ["Si", 0.6667, 0.3333, 0.2241], ["Si", 0.8333, 0.6667, 0.2241], ["Si", 0.8333, 0.1667, 0.2241], ["C", 0.1667, 0.6667, 0.2382], ["C", 0.3333, 0.0, 0.2382], ["C", 0.1667, 0.1667, 0.2382], ["C", 0.3333, 0.5, 0.2382], ["C", 0.5, 0.8333, 0.2382], ["C", 0.5, 0.3333, 0.2382], ["C", 0.6667, 0.6667, 0.2382], ["C", 0.8333, 0.0, 0.2382], ["C", 0.6667, 0.1667, 0.2382], ["C", 0.8333, 0.5, 0.2382], ["C", 0.0, 0.8333, 0.2382], ["C", 0.0, 0.3333, 0.2382], ["H", 0.1667, 0.6667, 0.262], ["H", 0.3333, 0.0, 0.262], ["H", 0.1667, 0.1667, 0.262], ["H", 0.3333, 0.5, 0.262], ["H", 0.5, 0.8333, 0.262], ["H", 0.5, 0.3333, 0.262], ["H", 0.6667, 0.6667, 0.262], ["H", 0.8333, 0.0, 0.262], ["H", 0.6667, 0.1667, 0.262], ["H", 0.8333, 0.5, 0.262], ["H", 0.0, 0.8333, 0.262], ["H", 0.0, 0.3333, 0.262], ["Zr", 0.6637, 0.6014, 0.7324], ["O", 0.6495, 0.0951, 0.7621], ["O", 0.0168, 0.7956, 0.7843], ["Dy", 0.912, 0.3136, 0.8621], ["Dy", 0.3574, 0.5292, 0.677], ["Dy", 0.159, 0.154, 0.6688], ["Zr", 0.4671, 0.1397, 0.865], ["O", 0.135, 0.6809, 0.7041], ["O", 0.9082, 0.2962, 0.9094], ["O", 0.5635, 0.6788, 0.7086], ["O", 0.3646, 0.7441, 0.9045], ["O", 0.0295, 0.1797, 0.7606], ["O", 0.8803, 0.2523, 0.8101], ["O", 0.2907, 0.3569, 0.911], ["O", 0.2239, 0.4678, 0.7216], ["O", 0.1244, 0.7506, 0.907], ["Dy", 0.9134, 0.5565, 0.6829], ["Dy", 0.0355, 0.9866, 0.8672], ["O", 0.9922, 0.5083, 0.9635], ["O", 0.3292, 0.6959, 0.9652], ["O", 0.0716, 0.2343, 0.861], ["Dy", 0.3185, 0.3873, 0.8629], ["O", 0.8464, 0.6962, 0.9637], ["Dy", 0.2192, 0.9544, 0.8109], ["O", 0.2589, 0.0857, 0.7663], ["Dy", 0.9883, 0.6026, 0.8067], ["Zr", 0.5235, 0.3263, 0.6746], ["O", 0.3959, 0.6805, 0.7635], ["Dy", 0.7144, 0.1495, 0.6783], ["O", 0.0008, 0.5026, 0.6468], ["Dy", 0.5918, 0.8669, 0.7407], ["O", 0.5225, 0.4213, 0.7592], ["O", 0.5021, 0.1527, 0.699], ["O", 0.1164, 0.0786, 0.7133], ["Dy", 0.2556, 0.2828, 0.7408], ["O", 0.7603, 0.5598, 0.8237], ["Dy", 0.4511, 0.093, 0.744], ["O", 0.3492, 0.172, 0.6466], ["O", 0.9901, 0.9998, 0.9151], ["Dy", 0.9963, 0.931, 0.7492], ["O", 0.8687, 0.7473, 0.7169], ["O", 0.0913, 0.827, 0.8495], ["Dy", 0.5491, 0.8125, 0.8726], ["O", 0.6585, 0.3249, 0.9609], ["Zr", 0.2107, 0.6292, 0.7398], ["Dy", 0.6488, 0.0881, 0.8123], ["Dy", 0.7991, 0.8421, 0.6767], ["O", 0.0353, 0.5048, 0.7663], ["O", 0.2984, 0.3808, 0.8081], ["Dy", 0.378, 0.5751, 0.9329], ["O", 0.8337, 0.6702, 0.6492], ["O", 0.3272, 0.1612, 0.9626], ["O", 0.3585, 0.3335, 0.697], ["O", 0.5379, 0.5804, 0.8359], ["Dy", 0.4753, 0.3176, 0.9316], ["O", 0.5277, 0.3651, 0.8743], ["O", 0.9842, 0.9909, 0.8175], ["O", 0.4866, 0.1633, 0.8128], ["O", 0.6478, 0.8218, 0.6457], ["Zr", 0.6931, 0.5814, 0.8693], ["O", 0.2314, 0.739, 0.8133], ["Zr", 0.2015, 0.7199, 0.8655], ["O", 0.3011, 0.5922, 0.8568], ["Dy", 0.3331, 0.887, 0.9337], ["Dy", 0.0517, 0.2239, 0.9265], ["O", 0.5106, 0.0039, 0.6476], ["O", 0.1427, 0.8175, 0.9642], ["O", 0.274, 0.1327, 0.8527], ["Dy", 0.7757, 0.788, 0.8129], ["O", 0.474, 0.1196, 0.9106], ["O", 0.3964, 0.9251, 0.8585], ["O", 0.1852, 0.3513, 0.6481], ["Dy", 0.3212, 0.8591, 0.6759], ["Dy", 0.697, 0.1458, 0.9298], ["O", 0.5034, 0.4874, 0.6476], ["O", 0.675, 0.1802, 0.8588], ["O", 0.3893, 0.8766, 0.7278], ["O", 0.8567, 0.1588, 0.9635], ["O", 0.6778, 0.4716, 0.7022], ["Zr", 0.9693, 0.6429, 0.9364], ["O", 0.6783, 0.3284, 0.6472], ["O", 0.8071, 0.6001, 0.9067], ["O", 0.7303, 0.7804, 0.7643], ["Dy", 0.5176, 0.3901, 0.8061], ["O", 0.6589, 0.822, 0.9641], ["O", 0.0106, 0.5385, 0.8531], ["Dy", 0.3832, 0.6445, 0.8103], ["O", 0.5658, 0.6354, 0.8998], ["O", 0.1644, 0.8486, 0.6471], ["Dy", 0.065, 0.214, 0.8087], ["O", 0.851, 0.3373, 0.7078], ["O", 0.9782, 0.9819, 0.6462], ["Dy", 0.7702, 0.8196, 0.9248], ["O", 0.7506, 0.9969, 0.707], ["O", 0.8551, 0.1639, 0.6452], ["O", 0.6836, 0.9576, 0.9068], ["O", 0.7915, 0.8047, 0.8645], ["O", 0.4973, 0.4964, 0.9629], ["O", 0.517, 0.0072, 0.9642], ["Dy", 0.8894, 0.2722, 0.7492], ["O", 0.3344, 0.6851, 0.6486], ["O", 0.1789, 0.3631, 0.9637], ["O", 0.6034, 0.8627, 0.8206]]}, "structure_after_r2scan": {"lattice_angstrom": [[9.228, 5.328, 0.0], [-9.228, 5.328, 0.0], [0.0, 0.0, 44.936]], "sites_fractional": [["Si", 0.0007, 0.4996, 0.6106], ["Si", 0.1645, 0.8345, 0.6103], ["Si", 0.9914, 0.9918, 0.6089], ["Si", 0.1682, 0.3376, 0.6105], ["Si", 0.3332, 0.6711, 0.6107], ["Si", 0.3367, 0.1649, 0.609], ["Si", 0.5023, 0.4983, 0.6105], ["Si", 0.6619, 0.8302, 0.6096], ["Si", 0.5029, 0.9999, 0.6102], ["Si", 0.6717, 0.3316, 0.6097], ["Si", 0.8329, 0.6647, 0.6118], ["Si", 0.8387, 0.1656, 0.6094], ["C", 0.1666, 0.6679, 0.5965], ["C", 0.3347, 0.999, 0.596], ["C", 0.1654, 0.165, 0.5977], ["C", 0.3361, 0.5029, 0.5972], ["C", 0.4984, 0.8331, 0.5956], ["C", 0.5028, 0.3325, 0.5962], ["C", 0.6669, 0.6647, 0.5966], ["C", 0.8302, 0.9963, 0.595], ["C", 0.6696, 0.1656, 0.5961], ["C", 0.834, 0.5, 0.5964], ["C", 0.9977, 0.8301, 0.5959], ["C", 0.0029, 0.3346, 0.5958], ["Si", 0.1667, 0.667, 0.5543], ["Si", 0.3337, 0.9995, 0.554], ["Si", 0.166, 0.1662, 0.5544], ["Si", 0.3339, 0.5011, 0.5544], ["Si", 0.4994, 0.8332, 0.5539], ["Si", 0.501, 0.3334, 0.5539], ["Si", 0.6669, 0.6661, 0.5544], ["Si", 0.8324, 0.999, 0.5536], ["Si", 0.6671, 0.1663, 0.554], ["Si", 0.8334, 0.5003, 0.5543], ["Si", 0.999, 0.832, 0.554], ["Si", 0.0007, 0.3338, 0.554], ["C", 0.1667, 0.5, 0.5399], ["C", 0.3333, 0.8333, 0.5399], ["C", 0.1667, 1.0, 0.5399], ["C", 0.3333, 0.3333, 0.5399], ["C", 0.5, 0.6667, 0.5399], ["C", 0.5, 0.1667, 0.5399], ["C", 0.6667, 0.5, 0.5399], ["C", 0.8333, 0.8333, 0.5399], ["C", 0.6667, 1.0, 0.5399], ["C", 0.8333, 0.3333, 0.5399], ["C", 0.0, 0.6667, 0.5399], ["C", 0.0, 0.1667, 0.5399], ["Si", 0.1667, 0.5, 0.4978], ["Si", 0.3333, 0.8333, 0.4978], ["Si", 0.1667, 1.0, 0.4978], ["Si", 0.3333, 0.3333, 0.4978], ["Si", 0.5, 0.6667, 0.4978], ["Si", 0.5, 0.1667, 0.4978], ["Si", 0.6667, 0.5, 0.4978], ["Si", 0.8333, 0.8333, 0.4978], ["Si", 0.6667, 1.0, 0.4978], ["Si", 0.8333, 0.3333, 0.4978], ["Si", 0.0, 0.6667, 0.4978], ["Si", 0.0, 0.1667, 0.4978], ["C", 0.1667, 0.6667, 0.4838], ["C", 0.3333, 0.0, 0.4838], ["C", 0.1667, 0.1667, 0.4838], ["C", 0.3333, 0.5, 0.4838], ["C", 0.5, 0.8333, 0.4838], ["C", 0.5, 0.3333, 0.4838], ["C", 0.6667, 0.6667, 0.4838], ["C", 0.8333, 0.0, 0.4838], ["C", 0.6667, 0.1667, 0.4838], ["C", 0.8333, 0.5, 0.4838], ["C", 0.0, 0.8333, 0.4838], ["C", 0.0, 0.3333, 0.4838], ["Si", 0.1667, 0.6667, 0.4417], ["Si", 0.3333, 0.0, 0.4417], ["Si", 0.1667, 0.1667, 0.4417], ["Si", 0.3333, 0.5, 0.4417], ["Si", 0.5, 0.8333, 0.4417], ["Si", 0.5, 0.3333, 0.4417], ["Si", 0.6667, 0.6667, 0.4417], ["Si", 0.8333, 0.0, 0.4417], ["Si", 0.6667, 0.1667, 0.4417], ["Si", 0.8333, 0.5, 0.4417], ["Si", 0.0, 0.8333, 0.4417], ["Si", 0.0, 0.3333, 0.4417], ["C", 1.0, 0.5, 0.4279], ["C", 0.1667, 0.8333, 0.4279], ["C", 0.0, 0.0, 0.4279], ["C", 0.1667, 0.3333, 0.4279], ["C", 0.3333, 0.6667, 0.4279], ["C", 0.3333, 0.1667, 0.4279], ["C", 0.5, 0.5, 0.4279], ["C", 0.6667, 0.8333, 0.4279], ["C", 0.5, 1.0, 0.4279], ["C", 0.6667, 0.3333, 0.4279], ["C", 0.8333, 0.6667, 0.4279], ["C", 0.8333, 0.1667, 0.4279], ["Si", 1.0, 0.5, 0.3857], ["Si", 0.1667, 0.8333, 0.3857], ["Si", 0.0, 0.0, 0.3857], ["Si", 0.1667, 0.3333, 0.3857], ["Si", 0.3333, 0.6667, 0.3857], ["Si", 0.3333, 0.1667, 0.3857], ["Si", 0.5, 0.5, 0.3857], ["Si", 0.6667, 0.8333, 0.3857], ["Si", 0.5, 1.0, 0.3857], ["Si", 0.6667, 0.3333, 0.3857], ["Si", 0.8333, 0.6667, 0.3857], ["Si", 0.8333, 0.1667, 0.3857], ["C", 0.1667, 0.6667, 0.3717], ["C", 0.3333, 0.0, 0.3717], ["C", 0.1667, 0.1667, 0.3717], ["C", 0.3333, 0.5, 0.3717], ["C", 0.5, 0.8333, 0.3717], ["C", 0.5, 0.3333, 0.3717], ["C", 0.6667, 0.6667, 0.3717], ["C", 0.8333, 0.0, 0.3717], ["C", 0.6667, 0.1667, 0.3717], ["C", 0.8333, 0.5, 0.3717], ["C", 0.0, 0.8333, 0.3717], ["C", 0.0, 0.3333, 0.3717], ["H", 0.1667, 0.6667, 0.3479], ["H", 0.3333, 0.0, 0.3479], ["H", 0.1667, 0.1667, 0.3479], ["H", 0.3333, 0.5, 0.3479], ["H", 0.5, 0.8333, 0.3479], ["H", 0.5, 0.3333, 0.3479], ["H", 0.6667, 0.6667, 0.3479], ["H", 0.8333, 0.0, 0.3479], ["H", 0.6667, 0.1667, 0.3479], ["H", 0.8333, 0.5, 0.3479], ["H", 0.0, 0.8333, 0.3479], ["H", 0.0, 0.3333, 0.3479], ["Si", 0.9974, 0.5004, 0.9992], ["Si", 0.1636, 0.8308, 0.0], ["Si", 0.9992, 0.0009, 0.0081], ["Si", 0.1686, 0.3429, 0.999], ["Si", 0.3323, 0.6731, 0.0004], ["Si", 0.3315, 0.1639, 0.9983], ["Si", 0.499, 0.4987, 0.9988], ["Si", 0.6614, 0.829, 0.9995], ["Si", 0.504, 0.0012, 0.9999], ["Si", 0.6643, 0.331, 0.997], ["Si", 0.8298, 0.6699, 0.9998], ["Si", 0.8381, 0.1667, 0.9991], ["C", 0.1629, 0.6658, 0.0143], ["C", 0.3324, 0.9985, 0.013], ["C", 0.1668, 0.1705, 0.0129], ["C", 0.3354, 0.5047, 0.0135], ["C", 0.5004, 0.8351, 0.0147], ["C", 0.4982, 0.3311, 0.0127], ["C", 0.664, 0.6649, 0.0139], ["C", 0.8306, 0.9976, 0.0142], ["C", 0.6707, 0.1689, 0.0129], ["C", 0.8301, 0.5009, 0.0124], ["C", 0.9992, 0.8337, 0.0145], ["C", 0.9999, 0.3352, 0.0135], ["Si", 0.1662, 0.6663, 0.056], ["Si", 0.3337, 0.9996, 0.0554], ["Si", 0.1674, 0.1681, 0.0564], ["Si", 0.3339, 0.5013, 0.0555], ["Si", 0.4999, 0.8332, 0.056], ["Si", 0.5003, 0.3328, 0.0551], ["Si", 0.6653, 0.6653, 0.0558], ["Si", 0.8319, 0.9993, 0.0568], ["Si", 0.6677, 0.1678, 0.0553], ["Si", 0.8317, 0.4994, 0.0551], ["Si", 0.9998, 0.8326, 0.057], ["Si", 0.9999, 0.3344, 0.0556], ["C", 0.1667, 0.5, 0.0699], ["C", 0.3333, 0.8333, 0.0699], ["C", 0.1667, 1.0, 0.0699], ["C", 0.3333, 0.3333, 0.0699], ["C", 0.5, 0.6667, 0.0699], ["C", 0.5, 0.1667, 0.0699], ["C", 0.6667, 0.5, 0.0699], ["C", 0.8333, 0.8333, 0.0699], ["C", 0.6667, 1.0, 0.0699], ["C", 0.8333, 0.3333, 0.0699], ["C", 0.0, 0.6667, 0.0699], ["C", 0.0, 0.1667, 0.0699], ["Si", 0.1667, 0.5, 0.1121], ["Si", 0.3333, 0.8333, 0.1121], ["Si", 0.1667, 1.0, 0.1121], ["Si", 0.3333, 0.3333, 0.1121], ["Si", 0.5, 0.6667, 0.1121], ["Si", 0.5, 0.1667, 0.1121], ["Si", 0.6667, 0.5, 0.1121], ["Si", 0.8333, 0.8333, 0.1121], ["Si", 0.6667, 1.0, 0.1121], ["Si", 0.8333, 0.3333, 0.1121], ["Si", 0.0, 0.6667, 0.1121], ["Si", 0.0, 0.1667, 0.1121], ["C", 0.1667, 0.6667, 0.1261], ["C", 0.3333, 0.0, 0.1261], ["C", 0.1667, 0.1667, 0.1261], ["C", 0.3333, 0.5, 0.1261], ["C", 0.5, 0.8333, 0.1261], ["C", 0.5, 0.3333, 0.1261], ["C", 0.6667, 0.6667, 0.1261], ["C", 0.8333, 0.0, 0.1261], ["C", 0.6667, 0.1667, 0.1261], ["C", 0.8333, 0.5, 0.1261], ["C", 0.0, 0.8333, 0.1261], ["C", 0.0, 0.3333, 0.1261], ["Si", 0.1667, 0.6667, 0.1681], ["Si", 0.3333, 0.0, 0.1681], ["Si", 0.1667, 0.1667, 0.1681], ["Si", 0.3333, 0.5, 0.1681], ["Si", 0.5, 0.8333, 0.1681], ["Si", 0.5, 0.3333, 0.1681], ["Si", 0.6667, 0.6667, 0.1681], ["Si", 0.8333, 0.0, 0.1681], ["Si", 0.6667, 0.1667, 0.1681], ["Si", 0.8333, 0.5, 0.1681], ["Si", 0.0, 0.8333, 0.1681], ["Si", 0.0, 0.3333, 0.1681], ["C", 1.0, 0.5, 0.182], ["C", 0.1667, 0.8333, 0.182], ["C", 0.0, 0.0, 0.182], ["C", 0.1667, 0.3333, 0.182], ["C", 0.3333, 0.6667, 0.182], ["C", 0.3333, 0.1667, 0.182], ["C", 0.5, 0.5, 0.182], ["C", 0.6667, 0.8333, 0.182], ["C", 0.5, 1.0, 0.182], ["C", 0.6667, 0.3333, 0.182], ["C", 0.8333, 0.6667, 0.182], ["C", 0.8333, 0.1667, 0.182], ["Si", 1.0, 0.5, 0.2241], ["Si", 0.1667, 0.8333, 0.2241], ["Si", 0.0, 0.0, 0.2241], ["Si", 0.1667, 0.3333, 0.2241], ["Si", 0.3333, 0.6667, 0.2241], ["Si", 0.3333, 0.1667, 0.2241], ["Si", 0.5, 0.5, 0.2241], ["Si", 0.6667, 0.8333, 0.2241], ["Si", 0.5, 1.0, 0.2241], ["Si", 0.6667, 0.3333, 0.2241], ["Si", 0.8333, 0.6667, 0.2241], ["Si", 0.8333, 0.1667, 0.2241], ["C", 0.1667, 0.6667, 0.2382], ["C", 0.3333, 0.0, 0.2382], ["C", 0.1667, 0.1667, 0.2382], ["C", 0.3333, 0.5, 0.2382], ["C", 0.5, 0.8333, 0.2382], ["C", 0.5, 0.3333, 0.2382], ["C", 0.6667, 0.6667, 0.2382], ["C", 0.8333, 0.0, 0.2382], ["C", 0.6667, 0.1667, 0.2382], ["C", 0.8333, 0.5, 0.2382], ["C", 0.0, 0.8333, 0.2382], ["C", 0.0, 0.3333, 0.2382], ["H", 0.1667, 0.6667, 0.262], ["H", 0.3333, 0.0, 0.262], ["H", 0.1667, 0.1667, 0.262], ["H", 0.3333, 0.5, 0.262], ["H", 0.5, 0.8333, 0.262], ["H", 0.5, 0.3333, 0.262], ["H", 0.6667, 0.6667, 0.262], ["H", 0.8333, 0.0, 0.262], ["H", 0.6667, 0.1667, 0.262], ["H", 0.8333, 0.5, 0.262], ["H", 0.0, 0.8333, 0.262], ["H", 0.0, 0.3333, 0.262], ["Zr", 0.6595, 0.5932, 0.7322], ["O", 0.6417, 0.0825, 0.7617], ["O", 0.9957, 0.7796, 0.785], ["Dy", 0.9042, 0.2988, 0.8614], ["Dy", 0.3499, 0.5217, 0.6767], ["Dy", 0.1549, 0.1494, 0.6681], ["Zr", 0.4592, 0.1259, 0.8649], ["O", 0.1311, 0.667, 0.7031], ["O", 0.9021, 0.2789, 0.9085], ["O", 0.5581, 0.6693, 0.7082], ["O", 0.3513, 0.7234, 0.9035], ["O", 0.019, 0.1639, 0.7599], ["O", 0.8699, 0.2341, 0.8096], ["O", 0.2801, 0.3422, 0.9104], ["O", 0.2109, 0.4511, 0.721], ["O", 0.1197, 0.7445, 0.9063], ["Dy", 0.9076, 0.5456, 0.6824], ["Dy", 0.0277, 0.9738, 0.8671], ["O", 0.9904, 0.5054, 0.9626], ["O", 0.3295, 0.6914, 0.9644], ["O", 0.065, 0.2213, 0.8594], ["Dy", 0.3115, 0.3767, 0.8624], ["O", 0.8433, 0.6951, 0.9633], ["Dy", 0.2079, 0.9432, 0.8106], ["O", 0.244, 0.0656, 0.765], ["Dy", 0.9816, 0.5904, 0.8063], ["Zr", 0.5179, 0.3186, 0.6746], ["O", 0.3868, 0.6645, 0.7622], ["Dy", 0.7065, 0.1363, 0.6778], ["O", 0.9989, 0.4995, 0.6462], ["Dy", 0.5856, 0.8553, 0.7403], ["O", 0.5211, 0.4109, 0.7591], ["O", 0.4931, 0.1422, 0.6987], ["O", 0.1079, 0.0708, 0.7125], ["Dy", 0.2468, 0.27, 0.7403], ["O", 0.7529, 0.5467, 0.8236], ["Dy", 0.4424, 0.0784, 0.7437], ["O", 0.3454, 0.1689, 0.646], ["O", 0.9771, 0.987, 0.9148], ["Dy", 0.9876, 0.9229, 0.7487], ["O", 0.865, 0.7388, 0.7166], ["O", 0.0799, 0.8108, 0.8489], ["Dy", 0.5388, 0.7944, 0.8717], ["O", 0.6547, 0.32, 0.9603], ["Zr", 0.2002, 0.6136, 0.7394], ["Dy", 0.638, 0.0719, 0.8119], ["Dy", 0.7994, 0.8338, 0.6761], ["O", 0.022, 0.4893, 0.7656], ["O", 0.2922, 0.3677, 0.8066], ["Dy", 0.3664, 0.5581, 0.9329], ["O", 0.832, 0.6662, 0.6487], ["O", 0.3211, 0.1586, 0.9624], ["O", 0.3514, 0.3251, 0.6966], ["O", 0.5287, 0.5647, 0.8356], ["Dy", 0.4717, 0.3082, 0.9316], ["O", 0.5198, 0.3516, 0.874], ["O", 0.9835, 0.9811, 0.8173], ["O", 0.4752, 0.1469, 0.8114], ["O", 0.6491, 0.8219, 0.6455], ["Zr", 0.685, 0.5686, 0.8688], ["O", 0.2237, 0.7298, 0.8115], ["Zr", 0.1936, 0.7076, 0.8652], ["O", 0.2937, 0.5799, 0.8552], ["Dy", 0.3312, 0.8718, 0.9336], ["Dy", 0.044, 0.2109, 0.9276], ["O", 0.5059, 0.9996, 0.6469], ["O", 0.1425, 0.8156, 0.9636], ["O", 0.2661, 0.1168, 0.8519], ["Dy", 0.7783, 0.7742, 0.8119], ["O", 0.4672, 0.1067, 0.9102], ["O", 0.39, 0.9111, 0.8576], ["O", 0.1822, 0.347, 0.6475], ["Dy", 0.3183, 0.8518, 0.6753], ["Dy", 0.6907, 0.1335, 0.9298], ["O", 0.4985, 0.4826, 0.6476], ["O", 0.6671, 0.1724, 0.8573], ["O", 0.3829, 0.8652, 0.7273], ["O", 0.8543, 0.1541, 0.9633], ["O", 0.6734, 0.4659, 0.7015], ["Zr", 0.9663, 0.6419, 0.9366], ["O", 0.6739, 0.3246, 0.647], ["O", 0.8034, 0.5952, 0.9062], ["O", 0.7257, 0.7745, 0.7637], ["Dy", 0.5088, 0.3751, 0.8058], ["O", 0.66, 0.8239, 0.964], ["O", 0.0066, 0.5237, 0.8521], ["Dy", 0.3807, 0.6352, 0.8094], ["O", 0.5549, 0.6205, 0.8991], ["O", 0.1645, 0.8466, 0.6465], ["Dy", 0.058, 0.2024, 0.8081], ["O", 0.843, 0.3256, 0.7069], ["O", 0.9745, 0.9777, 0.6456], ["Dy", 0.7589, 0.8052, 0.9246], ["O", 0.746, 0.988, 0.7069], ["O", 0.8516, 0.1621, 0.645], ["O", 0.6685, 0.9425, 0.9063], ["O", 0.7828, 0.7929, 0.8634], ["O", 0.4971, 0.4936, 0.9621], ["O", 0.513, 0.0028, 0.9639], ["Dy", 0.8794, 0.2571, 0.7483], ["O", 0.3332, 0.6814, 0.6481], ["O", 0.1774, 0.3599, 0.9632], ["O", 0.5946, 0.847, 0.8195]]}, "definitions": "The barrier for holes is the channel's valence edge less the insulator's, and that for electrons is the insulator's conduction edge less the channel's. By our own rule, the glass's valence edge passes over one filled level for every 20 anions, which in oxides usually puts it 0.2 to 0.7 eV under the highest, and with nitrogen can put it further. Its conduction edge passes over up to as many empty levels that are spread over fewer than ten atoms.", "notes_on_the_results": {"caveats": ["Half or more of this design's stacks partly crystallised, so its mean barriers aren't those of a wholly amorphous insulator."]}, "run_times": ["r²SCAN and HSE06 on the channel's crystal in our DFT code (8 atoms): 8 s on 16 vCPUs (Intel Xeon).", "melt, quench and vibrations of the glass with PET-MAD, 6 runs (104 atoms): 1,072 to 2,290 s each on 4 vCPUs (AMD EPYC, Intel Xeon).", "r²SCAN relaxation of the glass in our DFT code, 6 runs (104 atoms): 164 to 837 s each on 16 vCPUs (Intel Xeon).", "levels of the glass in our DFT code, once with HSE06 and twice with dielectric-dependent PBE0, 6 runs (104 atoms): 377 to 529 s each on 16 vCPUs (Intel Xeon).", "melt and quench of the insulator on the channel with PET-MAD, 10 runs (271 atoms): 1,021 to 1,527 s each on 16 vCPUs (AMD EPYC, Intel Xeon).", "r²SCAN relaxation of the stack in our DFT code, 10 runs (367 atoms): 317 to 722 s each on 16 vCPUs (Intel Xeon)."]}